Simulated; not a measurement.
{"what": "the Si 2p and O 1s XPS lines at a defect", "defect": "a vacancy of O", "place": "0.7 Å into the amorphous SiO₂ from interface 2, strained Si₀.₅Ge₀.₅(001) under SiO₂", "stack": "SiO₂ on strained Si₀.₅Ge₀.₅(001)", "series": ["XPS lines: the O vacancy in a stack of SiO₂ on strained Si₀.₅Ge₀.₅(001), by its depth at interface 2, strained Si₀.₅Ge₀.₅(001) under SiO₂"], "model": "The clean cell has 208 atoms and is 10.9 × 10.9 Å in the plane. It repeats 18 Å of Si₀.₅Ge₀.₅ and 12 Å of amorphous SiO₂, with no vacuum. In the plane the Si₀.₅Ge₀.₅ has r²SCAN's lattice constant of Si (a = 5.444 Å). The alloy is ordered, but its atoms that bond to the film's anions are all Si, and so are those that bear H. Its band edges are those of a 16-atom cell, which in r²SCAN lay within 0.06 eV (about 10% of the gap) of the mean of six random 64-atom ones. The film is one small, fully bonded network of about 2.2 g/cm³, which stands in for the glass. The channel's atoms with one, two and three bonds to O number 2, 5 and 2 at interface 1, and 2, 5 and 0 at interface 2. The cell has the bonds of a model of SiO₂ on Si(001). That is one of 48 networks that were annealed by switching bonds under a model of springs, with six H atoms on chosen sorts of site. The learned potential PET-MAD relaxed the lowest, and r²SCAN chose among eight for a low energy, a clean gap, a small field in the channel and a usual density. The cell was aged until 47 anneals and pushes with PET-MAD proposed nothing that r²SCAN put 0.01 eV lower. r²SCAN then relaxed its atoms and its period. A real interface has many local structures, and this is only one. The disorder of so small a cell leaves a built-in field of about 0.5 V/nm in the film, in HSE06, which shifts its levels with depth.", "method": "XPS binding energies by ΔSCF in VASP 6.6.1, with plane waves to 420 eV and PAW potentials, in the screened hybrid HSE06, the meta-GGA r²SCAN and the GGA PBEsol, each self-consistent. A binding energy is the total energy with one core electron taken from one atom, less the ground state's, with the atoms held. The valence electrons relax about the hole. The hole is spherical and has no spin, and the other core electrons are frozen, so there are no multiplets, spin–orbit splittings, satellites or widths. The structures were relaxed beforehand in our DFT code's HSE06. The runs have the one k-point (¼, ¼, ¼). The electron leaves the cell, and the hole's periodic images are removed by this study's own solution of Komsa and Pasquarello's model, with the layers' calculated optical permittivities. That leaves a lone hole at its nearest interface, with the thick layer on each side going on for ever, and with any layer of under 8.5 Å between them as it is. No layer has free carriers. The defect has the lowest form that a search found near its site, from starts that were built by rule or proposed by learned potentials. It's named as it was built, and its bonds show what it became. Only a few of the added and near atoms have a hole. Most near ones were picked for a bond to an added atom or for the largest change of their potential in our DFT code, so they aren't typical. Each charge has the spin that a search for lower electronic states found in our DFT code, and keeps it with the hole. Of the charges that stayed at the defect, those given are up to three that HSE06 has lowest as the Fermi level crosses the gap of Si₀.₅Ge₀.₅, with the one at its top, and the neutral one of a bare O vacancy. None under −4 was tried, and those over +4 only for some impurities and added protons. The defect's own images are removed by that model too, with static permittivities, and its cell is lined up with the clean stack at the far atoms. The PAW files are Ge_d_GW, H, O and Si_GW. VASP's warning from BRMIX comes once, as a charged cell's run starts from neutral atoms' densities, and is harmless there. Where mixing didn't settle, a run went on by direct minimisation, and any error from FEXCP is that first try's.", "known_errors": "Against measurements, this study's HSE06 values (r²SCAN's at metals) were off on average by 0.32 eV (28.4%) in 55 shifts of atoms at interfaces or defects (with the right sign in 50 of the 51 of 0.3 eV or more), 0.33 eV (12.1%) in 16 shifts between layers (with the right sign in 16 of the 16 of 0.3 eV or more) and 0.42 eV (42% of a typical shift of 1 eV) in 38 lines counted from another element's or from a metal's Fermi level. Our marks are 25% with nine right signs in ten for each of the first two groups, and 0.5 eV for the third. By those, the first misses. Without GeO₂'s values, whose miss led us to change Ge's PAW file, the first group was 0.29 eV (26.6%) off, and the first misses. 49 more measured values have no calculated one. A measured peak's assignment to a bonding is itself often inferred, and some were measured on another shell, as Ga's and Ge's 3d. Of the shifts in the first two groups, Si's 36 were 0.20 eV (10.8%) off; O's 12 were 0.50 eV (32.1%) off. As a test of the frozen core, HSE06's shifts between gas molecules were set against all-electron ΔSCF in PySCF: Si 2p was, on average over 5 shifts, 0.26 eV (12%) too large; O 1s was, on average over 15 shifts, 0.02 eV (1%) off. In r²SCAN, a cell of twice the area moved six shifts in three clean stacks by up to 0.04 eV (4% of a shift of 1 eV), and a 4 × 4 mesh of k-points by up to 0.01. A shift between two layers includes this model's interface dipole. Its error can only be judged from the band offsets, which have the functional's own error too. In our DFT code's HSE06 its barrier for electrons from Si₀.₅Ge₀.₅ into amorphous SiO₂, as a mean over its interfaces, is 0.70 eV (23%) under one laboratory's measurement. Over this study's defects the size checks average 0.02, 0.03 and 0.07 eV at charges 0, ±1 and ±2 (about 9, 3 and 6% of the initial-state changes), though far-reaching forms have none. At ±3 and ±4, where few have one, the correction for the defect's images averages 0.4 eV (25%). No higher charge has one, so those are the least sure. ", "conventions": "A shift is positive where the binding energy is higher, and counts from a layer's mean line in the clean stack: Si 2p from that of the Si₀.₅Ge₀.₅ and O 1s from that of the amorphous SiO₂. A mean line is that of the layer's regular inner atoms, with their mean initial state and the mean screening of up to three of them. A shift's initial-state part is that of the core's Kohn–Sham level in the ground state, and its final-state part is the rest, which comes from how the hole is screened. Each binding energy is calculated as a difference from the same line in a gas, and put on an absolute scale by the measured Si 2p at 107.3 eV in SiH₄ (as given in Ozaki, arXiv:1607.05544, 2016) and O 1s at 539.9 eV in H₂O (as given in Huang, J. Chem. Theory Comput., 20, 7990, 2024). A shift uses no measured value. The valence edge of Si₀.₅Ge₀.₅ is its bulk's, at the layer's middle in the clean stack, in each functional's own bands, and a crystal's includes spin–orbit coupling. Its distance from this cell's last filled level is our DFT code's, with r²SCAN's for PBEsol. A measurement from the Fermi level is higher by that level's height over the edge. An IAO charge is an atom's charge in our DFT code's intrinsic atomic orbitals, in HSE06, without the hole. Atoms keep their numbers in the clean stack. A depth counts from the plane that divides two layers, which an interface's own atoms can lie on either side of. Both interfaces are strained Si₀.₅Ge₀.₅(001) under SiO₂. Added atoms follow the last. A change is an atom's binding energy with the defect, less its own in the clean stack. Places in Å count from the defect's centre, with z across the layers. A size check is what a cell of twice the area, relaxed again, would add to a line's initial-state part, going by the potential at that atom in our DFT code's HSE06. The values don't include it.", "mean_lines_of_the_clean_stack": [{"line": "Si 2p", "layer": "Si₀.₅Ge₀.₅", "inner_atoms": 36, "of_which_a_hole_counts_in_the_mean": 1, "shift_eV": "the zero", "Si 2p binding energy from the valence edge of Si₀.₅Ge₀.₅, eV": {"HSE06": 99.67, "r²SCAN": 99.78, "PBEsol": 100.07}, "standard_deviation_of_their_initial_state_shifts_in_PBEsol_eV": 0.07, "slope_of_the_layer's_initial_state_shifts_along_z_in_PBEsol_eV_per_nm": -0.03, "part of the line that is screening by the other layers, in the continuum model, eV": 0.02}, {"line": "Si 2p", "layer": "amorphous SiO₂", "inner_atoms": 17, "of_which_a_hole_counts_in_the_mean": 3, "shift_eV": {"HSE06": 4.2, "r²SCAN": 4.3, "PBEsol": 3.9}, "Si 2p binding energy from the valence edge of Si₀.₅Ge₀.₅, eV": {"HSE06": 103.86, "r²SCAN": 104.08, "PBEsol": 103.98}, "standard_deviation_of_their_initial_state_shifts_in_PBEsol_eV": 0.23, "slope_of_the_layer's_initial_state_shifts_along_z_in_PBEsol_eV_per_nm": 0.69, "part of the line that is screening by the other layers, in the continuum model, eV": -0.24}, {"line": "O 1s", "layer": "amorphous SiO₂", "inner_atoms": 28, "of_which_a_hole_counts_in_the_mean": 3, "shift_eV": "the zero", "O 1s binding energy from the valence edge of Si₀.₅Ge₀.₅, eV": {"HSE06": 532.85, "r²SCAN": 533.13, "PBEsol": 533.27}, "standard_deviation_of_their_initial_state_shifts_in_PBEsol_eV": 0.15, "slope_of_the_layer's_initial_state_shifts_along_z_in_PBEsol_eV_per_nm": 0.69, "part of the line that is screening by the other layers, in the continuum model, eV": -0.24}], "the_same_atoms_in_the_clean_stack": [{"atom": "Si3", "place": "0.6 Å into the Si₀.₅Ge₀.₅ from interface 2", "bonds_angstrom": {"O160": 1.648, "O205": 1.65, "Ge11": 2.372, "Si12": 2.387}, "iao_charge": 1.09, "Si 2p shift, eV": {"HSE06": 2.05, "r²SCAN": 2.08, "PBEsol": 1.84}, "parts_of_PBEsol's_shift_eV": {"initial_state": 1.2, "final_state": 0.64}}, {"atom": "Si139", "place": "1.4 Å into the amorphous SiO₂ from interface 2", "bonds_angstrom": {"O156": 1.605, "O207": 1.61, "O160": 1.615, "O146": 1.624}, "iao_charge": 1.83, "Si 2p shift, eV": {"HSE06": 3.89, "r²SCAN": 3.99, "PBEsol": 3.57}, "parts_of_PBEsol's_shift_eV": {"initial_state": 1.6, "final_state": 1.97}}, {"atom": "O146", "place": "2.3 Å into the amorphous SiO₂ from interface 2", "bonds_angstrom": {"Si139": 1.624, "Si116": 1.633}, "bond_angles_degrees": [131], "iao_charge": -0.92, "O 1s shift, eV": {"HSE06": -0.12, "r²SCAN": -0.13, "PBEsol": -0.15}, "parts_of_PBEsol's_shift_eV": {"initial_state": 0.14, "final_state": -0.29}}], "with_the_defect": [{"charge": "0", "net_spin_moment_mu_B": 0, "Fermi levels at which our DFT code's HSE06 has it lowest of the charges that stayed at the defect, in eV over the valence edge of Si₀.₅Ge₀.₅ where that layer comes nearest, in a gap of 0.74 eV": [0.0, 0.74], "place": "0.7 Å into the amorphous SiO₂ from interface 2", "new_bonds_angstrom": {"Si3–Si139": 2.58}, "atoms_with_a_hole": [{"atom": "Si3", "which": "1.4 Å from the defect's centre", "place": "0.4 Å into the Si₀.₅Ge₀.₅ from interface 2", "bonds_angstrom": {"O205": 1.683, "Ge11": 2.408, "Si12": 2.41, "Si139": 2.581}, "iao_charge": 0.54, "Si 2p shift, eV": {"HSE06": 1.6, "r²SCAN": 1.57, "PBEsol": 1.42}, "parts_of_PBEsol's_shift_eV": {"initial_state": 1.11, "final_state": 0.31}, "change_eV": {"HSE06": -0.45, "r²SCAN": -0.51, "PBEsol": -0.43}, "parts_of_PBEsol's_change_eV": {"initial_state": -0.08, "final_state": -0.35}, "size_check_eV": 0.01}, {"atom": "Si139", "which": "1.3 Å from the defect's centre", "place": "1.2 Å into the amorphous SiO₂ from interface 2", "bonds_angstrom": {"O156": 1.623, "O207": 1.631, "O146": 1.654, "Si3": 2.581}, "iao_charge": 1.4, "Si 2p shift, eV": {"HSE06": 2.93, "r²SCAN": 2.97, "PBEsol": 2.62}, "parts_of_PBEsol's_shift_eV": {"initial_state": 1.61, "final_state": 1.01}, "change_eV": {"HSE06": -0.96, "r²SCAN": -1.02, "PBEsol": -0.95}, "parts_of_PBEsol's_change_eV": {"initial_state": 0.01, "final_state": -0.96}, "size_check_eV": 0.0}, {"atom": "O146", "which": "2.5 Å from the defect's centre", "place": "2.1 Å into the amorphous SiO₂ from interface 2", "bonds_angstrom": {"Si116": 1.644, "Si139": 1.654}, "bond_angles_degrees": [134], "iao_charge": -0.91, "O 1s shift, eV": {"HSE06": -0.52, "r²SCAN": -0.55, "PBEsol": -0.57}, "parts_of_PBEsol's_shift_eV": {"initial_state": 0.13, "final_state": -0.7}, "change_eV": {"HSE06": -0.4, "r²SCAN": -0.41, "PBEsol": -0.42}, "parts_of_PBEsol's_change_eV": {"initial_state": -0.01, "final_state": -0.41}, "size_check_eV": 0.0}], "near_atoms_angstrom": {"Si139": [-0.66, -1.04, -0.51], "Si3": [0.72, 0.37, 1.14], "O207": [0.36, -1.83, -1.51], "O146": [-1.97, -0.6, -1.42], "O205": [1.9, 1.51, 0.76], "O156": [-1.31, -2.15, 0.48], "Ge11": [-0.76, 1.58, 2.61], "O151": [1.86, 1.68, -2.25], "Si12": [1.89, -1.19, 2.55], "O199": [-0.34, 3.2, -1.75], "O185": [-2.41, 3.04, -0.12], "Si8": [-2.64, 2.54, 1.46], "Si6": [-2.31, -2.78, 1.61], "Si142": [0.68, -3.01, -2.58], "Si112": [0.76, 2.75, -2.85], "Si116": [-3.19, -1.42, -2.16], "Si4": [2.98, 2.66, 1.28]}, "PBEsol's initial-state changes of the near atoms' lines, with no hole, eV": {"Si139 2p": 0.01, "Si3 2p": -0.08, "O207 1s": 0.08, "O146 1s": -0.01, "O205 1s": 0.06, "O156 1s": 0.04, "Ge11 2p": 0.09, "O151 1s": 0.06, "Si12 2p": 0.1, "O199 1s": 0.05, "O185 1s": 0.03, "Si8 2p": -0.01, "Si6 2p": 0.01, "Si142 2p": 0.0, "Si112 2p": 0.04, "Si116 2p": 0.03, "Si4 2p": 0.11}}], "agreement_of_the_functionals_on_the_changes": {"margin": 0.1, "all methods": {"on_each_atom's_sign": {"agree": 3, "disagree": 0}, "on_each_pair's_order": {"agree": 2, "disagree": 0, "too_close_to_tell": 1}}, "r²SCAN against HSE06": {"on_each_atom's_sign": {"agree": 3, "disagree": 0}, "on_each_pair's_order": {"agree": 2, "disagree": 0, "too_close_to_tell": 1}, "mean_difference": -0.0433, "mean_absolute_difference_as_percent_of_the_mean_size": 7.2, "mean_absolute_difference_in_changes_between_atoms_as_percent_of_their_mean_size": 8.9}, "PBEsol against HSE06": {"on_each_atom's_sign": {"agree": 3, "disagree": 0}, "on_each_pair's_order": {"agree": 2, "disagree": 0, "too_close_to_tell": 1}, "mean_difference": 0.00333, "mean_absolute_difference_as_percent_of_the_mean_size": 2.8, "mean_absolute_difference_in_changes_between_atoms_as_percent_of_their_mean_size": 7.1}}, "median minutes for one hole on 32 CPUs, with each functional starting from the last one's orbitals": {"PBEsol": 3.8, "r²SCAN": 4.2, "HSE06": 24.8}, "run_times": ["single points of the ground state in VASP, in PBEsol, then r²SCAN, then HSE06, 2 runs (207 to 208 atoms): 1,834 to 2,890 s each on 32 vCPUs (AMD EPYC).", "single points with a core hole in VASP, in PBEsol, then r²SCAN, then HSE06, 13 runs (207 to 208 atoms): 1,587 to 2,928 s each on 32 vCPUs (AMD EPYC, Intel Xeon)."]}